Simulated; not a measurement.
{"formula": "Ba2Am(BO3)2", "space_group": "C2/m", "property": "Bader charges", "method": {"name": "r²SCAN, with Bader's analysis of the density", "program": "our DFT code", "known_error": "In our tests on over 100 crystals, our DFT code's and VASP's mean charges of an element differed by 0.01 e in the median, and by about 0.3 e at most, in perchlorates, where our DFT code's match a calculation with all the electrons."}, "notes": ["A Bader charge is not an oxidation state: in a salt it's usually smaller, and in an alloy it also counts how the atoms share the space.", "Our own script averages the atoms' charges, and gives any maximum of the density on a bond between two like atoms of a non-metal or metalloid to those atoms.", "Electrons between the atoms, as in an electride, count as an atom's unless the density has a maximum there.", "The values leave out spin–orbit coupling.", "The remaining notes are on the crystal's structure and ground state.", "Nearly all the compounds of Am from which the hull is built are copies of like elements' compounds, so a missing competing phase is likelier than usual.", "A partly filled 5f shell has several states in r²SCAN, and a calculation can end in one that is up to 0.1 eV per atom above the lowest, with another gap and another ranking of the magnetic orders. In our tests against measurement, r²SCAN bound trivalent americium too weakly, by about 0.8 eV for each Am atom, and tetravalent by 0.4. So it can make americium divalent where it really isn't.", "The ground state's moments on americium are the spins alone, without the orbital moments that spin–orbit coupling brings. In trivalent americium, the usual kind, the orbital moment cancels the spin, so americium may really have no moment.", "r²SCAN can give a metal moments that are too large, or that the real one lacks, and can choose the wrong order."], "caution": "The crystal's structure or ground state is in some doubt; see the notes after the results.", "structure": {"cell": {"a": 9.862, "b": 5.46, "c": 6.971, "beta": 120.03}, "sites": [["Ba", "4i", 0.2062, 0, 0.6851], ["Am", "2a", 0, 0, 0], ["B", "4i", 0.4487, 0, 0.2539], ["O", "4i", 0.2881, 0, 0.1644], ["O", "8j", 0.0306, 0.2809, 0.2964]], "relaxed_in": "r²SCAN", "starting_structure": "a guess, made by putting other elements into another crystal's structure, with its cell estimated from like compounds, by learned potentials and a fit to DFT's volumes"}, "values": {"mean_charges_e": {"Ba": 1.57, "Am": 1.65, "B": 2.38, "O": -1.59}, "mean_basin_volumes_Å3": {"Ba": 23.6, "Am": 20.3, "B": 1.7, "O": 15.3}}, "ground_state": {"method": "r²SCAN", "program": "our DFT code", "energy_above_hull_meV_per_atom": 22, "magnetic_order": "ferromagnetic", "kind_of_order_is_decided_in_this_method": false}, "notes_on_the_results": {"notes": ["The remaining notes are on the crystal's structure and ground state.", "The magnetic order is undecided, since the lowest states are too close to rank with confidence.", "r²SCAN puts the filled 5f levels of americium too high and the empty ones too low, which can close a gap, and then makes its magnetic order unreliable. Such salts are usually insulators, so the real crystal may well have a gap.", "Spin–orbit coupling takes the ground state's density of states at the Fermi level from 0.08 to 0.40 per eV per atom."]}, "run_times": {"this_property": ["Our DFT code, r²SCAN single point with Bader charges (11 atoms, 576 k-points, spin-polarised): 40 s on 16 vCPUs (Intel Xeon)."]}}